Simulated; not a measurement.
{"formula": "BaCaFeN2", "space_group": "C2/m", "property": "lattice thermal conductivity", "of": {"temperature_K": 300}, "method": {"name": "the phonons' Boltzmann equation with three-phonon, four-phonon and isotope scattering but none by spins, and wave-like tunnelling between branches, on forces from r²SCAN", "program": "The DFT code, phono3py 4.13 and FourPhonon 1.3, with our own scripts for the force constants", "known_error": "In our test of r²SCAN near 300 K on 44 crystals that are bonded in three dimensions, it lay typically 13% above single crystals' measured values and 50% above polycrystals', and one in ten was off by a factor of 2. None of those was a metal or a magnet, or held hydrogen."}, "notes": ["The crystal is taken as perfectly ordered, and any mixing of its elements on one kind of site, as in a solid solution, would usually lower the conductivity, and greatly if their masses differ widely.", "The conductivity is a mean over directions, for the perfect lattice as it is at 0 K, whether or not that survives to this temperature.", "The force constants were fitted to the forces in 70 randomly displaced supercells, with Born charges found by perturbation theory with PBEsol+U, on the crystal as relaxed in that, with a U of 3.5 eV on Fe.", "The forces are those of the antiferromagnetic state that was calculated, at 0 K. Heat that the spins carry is left out, and so is their scattering of phonons. That scattering would lower the lattice's part, above all where the spins are disordered. In our test at 300 K, MnF₂, MnO and MnTe, and NiO and Fe₂O₃ with a U, came out at 0.7 to 1.4 times their measured conductivities, but Cr₂O₃ at 3.4 times.", "The strongest bonds set the cubic forces' share, which says little of a loosely held atom.", "The carriers' medians are weighted by the heat that each mode carries, and that of the free path needn't be the product of the other two. These medians follow whichever modes still carry the heat, so more scattering can raise them.", "Branches are counted from the lowest at each wavevector.", "The phonons' mesh has 910 wavevectors, and a listed mode's share of the heat is that of all its equivalent wavevectors together. The modes nearest Γ also stand for the longer waves that the mesh misses, so their shares, and those of the lowest frequencies, depend on the mesh.", "Tunnelling between branches is in the conductivity, and is left out of the shares of the heat and of the medians.", "The heat capacity and the diffusivity too are the vibrations' alone.", "Wavevectors q are in the reciprocal axes of the conventional cell.", "The remaining notes are on the crystal's structure and ground state.", "r²SCAN can choose the wrong magnetic order, or give one to a crystal that really has none.", "r²SCAN puts the magnetic metals Cr, Fe and Co too low in energy beside many of their compounds, so this crystal's energy above the hull may be too high."], "caution": "The crystal's structure or ground state is in some doubt; see the notes after the results.", "values": {"conductivity_W_per_m_K": 6.2, "conductivity_by_axis_W_per_m_K": {"a": 7.5, "b": 6.3, "c": 5.7}, "principal_conductivities_W_per_m_K": [4.8, 6.3, 7.5], "isotopically_pure_conductivity_W_per_m_K": 6.2, "conductivity_in_100_nm_grains_W_per_m_K": 3.5, "conductivity_by_axis_within_one_100_nm_grain_W_per_m_K": {"a": 4.3, "b": 3.4, "c": 3.2}, "frequency_below_which_heat_is_carried_in_100_nm_grains_cm-1": {"50%": 58, "90%": 134}, "percent_of_heat_by_the_lowest_three_branches_in_100_nm_grains": 72, "lattice_thermal_diffusivity_mm2_per_s": 3.5, "isochoric_heat_capacity_MJ_per_m3_K": 1.78, "heat_carriers": {"median_free_path_nm": 61, "median_speed_km_per_s": 2.3, "median_lifetime_ps": 23, "percent_of_heat_capacity_that_carries_half_the_heat": 0.92}, "frequency_below_which_heat_is_carried_cm-1": {"50%": 44, "90%": 101}, "percent_of_heat_by_frequency_cm-1": {"0 to 20": 19, "20 to 40": 27, "40 to 60": 24, "60 to 80": 14, "80 to 100": 6, "100 to 120": 3, "120 to 140": 2, "140 to 160": 1, "over 160": 4}, "percent_of_heat_by_branch": {"1": 34, "2": 27, "3": 23, "4": 4, "5": 2, "6": 2, "7 to 30": 9}, "modes_that_carry_the_most_heat": [{"branch": 1, "at": "q = (0, 1/13, 0)", "equivalent_wavevectors": 2, "frequency_cm-1": 12, "speed_km_per_s": 2.2, "lifetime_ps": 790, "percent_of_heat": 4.5}, {"branch": 2, "at": "q = (0, 1/13, 0)", "equivalent_wavevectors": 2, "frequency_cm-1": 12, "speed_km_per_s": 2.4, "lifetime_ps": 450, "percent_of_heat": 2.8}, {"branch": 3, "at": "q = (1/5, 0, −1/7)", "equivalent_wavevectors": 2, "frequency_cm-1": 30, "speed_km_per_s": 5.0, "lifetime_ps": 82, "percent_of_heat": 2.8}, {"branch": 1, "at": "q = (1/5, 0, 0)", "equivalent_wavevectors": 2, "frequency_cm-1": 16, "speed_km_per_s": 2.3, "lifetime_ps": 340, "percent_of_heat": 2.8}, {"branch": 1, "at": "q = (1/5, 0, −1/7)", "equivalent_wavevectors": 2, "frequency_cm-1": 14, "speed_km_per_s": 2.3, "lifetime_ps": 340, "percent_of_heat": 2.5}, {"branch": 2, "at": "q = (0, 0, 1/7)", "equivalent_wavevectors": 2, "frequency_cm-1": 17, "speed_km_per_s": 2.3, "lifetime_ps": 320, "percent_of_heat": 2.5}, {"branch": 3, "at": "q = (1/5, 1/13, −1/7)", "equivalent_wavevectors": 4, "frequency_cm-1": 37, "speed_km_per_s": 4.5, "lifetime_ps": 50, "percent_of_heat": 2.3}, {"branch": 3, "at": "q = (1/5, 1/13, 0)", "equivalent_wavevectors": 4, "frequency_cm-1": 39, "speed_km_per_s": 4.3, "lifetime_ps": 41, "percent_of_heat": 1.9}], "heat_capacity_weighted_anharmonic_linewidth_percent_of_frequency": 1.9, "cubic_forces_at_classical_thermal_displacements_percent_of_harmonic": 19, "four_phonon_percent_of_heat_carrying_phonons_scattering": 4, "tunnelling_percent_of_conductivity": 2}, "structure": {"cell": {"a": 12.514, "b": 4.984, "c": 8.276, "beta": 130.36}, "sites": [["Ba", "4i", 0.0765, 0, 0.3562], ["Ca", "4i", 0.3089, 0, 0.1631], ["Fe", "4i", 0.3745, 0, 0.8845], ["N", "4i", 0.1919, 0, 0.784], ["N", "4i", 0.4917, 0, 0.8177]], "relaxed_in": "r²SCAN", "starting_structure": "a calculated one, made by putting other elements into a structure from the Materials Project or the Crystallography Open Database and relaxing it with the learned potential PET-OMat"}, "ground_state": {"method": "r²SCAN", "program": "dft", "energy_above_hull_meV_per_atom": 35, "magnetic_order": "antiferromagnetic"}, "notes_on_the_results": {"notes": ["The direction of the lowest principal value lies 6° from the normal to a and b.", "The conductivity would be 4% higher without four-phonon scattering, and 1% lower in the relaxation-time approximation.", "Our own correction for the longest sound waves, which phono3py's mesh samples poorly, gives 13% of the conductivity.", "The grains' walls are taken to scatter every phonon. The conductivity in grains includes 0.12 W/(m K) of tunnelling, which was calculated again with the walls' scattering added to the modes' widths. The values by axis within one grain include tunnelling.", "By the fitted force constants, the lowest optical mode at Γ is 76 cm⁻¹, moving the atoms mostly along b, with 80% of its kinetic energy on Ba; and the lowest mode of the waves that double the cell, at q = (0, 0, 1/2), is 45 cm⁻¹, moving the atoms mostly along a, with 33% of its kinetic energy on Ba, 30% on Fe, 22% on Ca and 15% on N. A mode can be low because its atoms are heavy, so these shares needn't show which atom is held most loosely.", "A separate calculation of its harmonic spectrum, by frozen waves, found no imaginary mode at its own wavevectors.", "The remaining notes are on the crystal's structure and ground state.", "Without a U, the gap in r²SCAN of a compound with moments on an open d shell can be several times too narrow."]}, "run_times": {"this_property": ["Drawing of randomly displaced supercells: 2 s on 4 vCPUs (AMD EPYC).", "r²SCAN single point, 74 runs (spin-polarised): from 26 s (60 atoms, 2×2×2 k-mesh) to 1.8 min (100 atoms, 9 k-points) on 16 vCPUs, summing to 60 min.", "PBEsol+U single point, 4 runs (20 atoms, spin-polarised): from 9 s (16 k-points, light settings) to 16 s (24 k-points) on 4 vCPUs (AMD EPYC), summing to 52 s.", "PBEsol+U single point (20 atoms, 96 k-points, spin-polarised): 14 s on 16 vCPUs (AMD EPYC).", "PBEsol+U search for the lowest filling of the orbitals, 2 runs (20 atoms, 12 k-points, spin-polarised, light settings): 9 to 16 s each on 4 vCPUs (AMD EPYC).", "PBEsol+U relaxation (20 atoms, 54 k-points, spin-polarised, 6 steps): 22 s on 16 vCPUs (AMD EPYC).", "PBEsol+U single point with band energies, 3 runs (20 atoms, 96 k-points, spin-polarised): from 19 s (bands at 15 k-points) to 26 s (bands at 69 k-points) on 16 vCPUs (AMD EPYC), summing to 69 s.", "PBEsol+U DFPT permittivity and Born charges with their ground state (20 atoms, 60 k-points, further k-points of its own for the field's response, spin-polarised): 2.0 min on 16 vCPUs (AMD EPYC).", "phono3py and FourPhonon, phonon Boltzmann transport with three-phonon scattering and randomly sampled four-phonon processes, after a fit of force constants to given forces (10 atoms, 910 three-phonon q-points): 7.5 min on 16 vCPUs (AMD EPYC).", "Together these used 19 vCPU-hours."]}}